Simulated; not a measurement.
{"formula": "NbCoPt2", "space_group": "Pmmn", "property": "altermagnetism and spin splitting", "method": {"name": "r²SCAN", "program": "dft", "known_error": "Its classing of a given order agreed with a second analysis for all 137 antiferromagnets in our tests, so it is as sure as the calculated order and structure."}, "notes": ["In the calculated order, spins are opposed in all of the Co–Co pairs at 3.92 Å and in none at 4.45 Å. The real crystal's pattern can be another.", "The values leave out spin–orbit coupling.", "The remaining notes are on the crystal's structure and ground state.", "r²SCAN can give a metal moments that are too large, or that the real one lacks, and can choose the wrong order."], "structure": {"origin_choice": 2, "cell": {"a": 4.455, "b": 5.462, "c": 4.838}, "sites": [["Nb", "2a", 0.25, 0.25, 0.1543], ["Co", "2b", 0.25, 0.75, 0.1766], ["Pt", "4e", 0.25, 0.0018, 0.6749]], "relaxed_in": "r²SCAN", "starting_structure": "a calculated one from the Alexandria database"}, "values": {"is_altermagnet": false, "largest_spin_moment_within_a_sphere_μB": 1.79}, "ground_state": {"method": "r²SCAN", "program": "dft", "energy_above_hull_meV_per_atom": 0, "magnetic_order": "antiferromagnetic"}, "notes_on_the_results": {"notes": ["It isn't an altermagnet, since a translation takes one spin's atoms to the other's, which makes the two spins' bands the same at every k-point. None of the orders that were searched is one."]}}